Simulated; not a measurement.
{"formula": "SiO2", "space_group": "C2/c", "property": "orbital make-up of the electronic states", "method": {"name": "r²SCAN, with Löwdin's projections of the states", "program": "our DFT code", "known_error": "In our tests on 61 crystals, our DFT code and VASP agreed within 0.05 eV on a centre and 1 point on a share nine times in ten, but another choice of orbitals often changes a share by 10 to 60% of itself, and typically moves a centre by 0.1 eV, or by 0.3 for an early metal's d and 0.7 for a metal's p."}, "notes": ["Our DFT code projects the states on free atoms' orbitals, made orthogonal by Löwdin's method, and our own script averages over energy, so counts and shares are approximate.", "A shell's centre is the mean energy of the middle 80% of its filled states, over all its element's atoms, and its marks are the means around their 10% and 90% points. Its count includes its share of the bonds, so a formally empty shell has one too.", "What a shell has below the lowest energy that is counted, as in the 2s bands of N, O and F, is left out, so its count can be short.", "Energies are from the valence-band top, and states are counted down to −12 eV. A shell may have gaps between its marks, so its centre is a mean and needn't be a level. Weight in a distant band can pull a mark far out, and the centre too.", "The shares of the highest filled and the lowest empty state are means over any states that are degenerate with them. Those within 0.3 eV can differ, since a flatter band nearby can outweigh that state.", "The remaining notes are on the crystal's structure and ground state.", "A crystal with this formula and space group has been made, but this one began from another, predicted structure, and needn't have the same arrangement of atoms.", "The gap in r²SCAN is typically 20 to 30% too narrow, by our tests."], "caution": "Some of these results are doubtful; see the notes after them.", "values": {"filled_shells": {"Si 3p": {"electrons_per_atom": 0.9, "centre_eV": -4.57, "lower_mark_eV": -6.8, "upper_mark_eV": -1.7}, "O 2p": {"electrons_per_atom": 5.2, "centre_eV": -2.71, "lower_mark_eV": -6.8, "upper_mark_eV": -0.4}}, "shares_within_0.3_eV_of_the_valence_band_top_percent": {"O 2p": 98, "the rest": 1}, "shares_within_0.3_eV_of_the_conduction_band_bottom_percent": {"Si 3p": 6, "O 2p": 2, "the rest": 91}, "shares_of_the_highest_filled_state_percent": {"O 2p": 99, "the rest": 1}, "shares_of_the_lowest_empty_state_percent": {"O 2p": 2, "the rest": 98}}, "structure": {"cell": {"a": 10.801, "b": 8.565, "c": 5.103, "beta": 114.14}, "sites": [["Si", "8f", 0.1574, 0.1004, 0.866], ["O", "4c", 0.25, 0.25, 0], ["O", "4e", 0, 0.8485, 0.25], ["O", "8f", 0.19, 0.0354, 0.6045]], "relaxed_in": "r²SCAN", "starting_structure": "a calculated one from the Open Quantum Materials Database"}, "ground_state": {"method": "r²SCAN", "program": "our DFT code", "energy_above_hull_meV_per_atom": 19, "magnetic_order": "none"}, "notes_on_the_results": {"notes": ["The rest of the states lies in shells that aren't named, such as most elements' outer s, or in no orbital, as between the atoms. At the conduction-band bottom it is so large that the named shells are a poor description.", "The remaining notes are on the crystal's structure and ground state.", "The crystal's relaxation moved far from the starting structure.", "The crystal lies 19 meV per atom above another structure of this formula, a measured one (COD 9005017) in space group P3_221."]}, "run_times": {"this_property": ["Our DFT code, r²SCAN single point with density of states (12 atoms, 96 k-points, 972-point k-mesh for the density of states): 21 s on 16 vCPUs (Intel Xeon)."]}}